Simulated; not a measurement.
{"formula": "LaNi2SnGe", "space_group": "P4/nmm", "property": "Mössbauer parameters", "of": {"nucleus": "119Sn"}, "method": {"name": "r²SCAN", "program": "dft", "known_error": "In our tests its isomer shifts missed 27 measured ones by 0.12 mm/s on average, and its splittings were typically a quarter off, and too large for tin(II)."}, "notes": ["The parameters are for atoms at rest. Velocities are for the γ ray of 23.87 keV. The splitting has the sign of eQVzz, for the excited level's tabulated quadrupole moment Q of −132 mb (Stone, IAEA, INDC(NDS)-0833, 2021).", "The isomer shift is against CaSnO₃ or SnO₂, from the density at the nucleus by a straight line that is fitted to the measured shifts of 27 sites. How well it ranks similar crystals hasn't been tested.", "Spin–orbit coupling is left out, which can move the gradients at and beside Sn. In our tests it moved some heavy elements' by next to nothing, and Bi's in Bi₂Se₃ by over half."], "structure": {"origin_choice": 2, "cell": {"a": 4.297, "c": 10.053}, "sites": [["La", "2c", 0.25, 0.25, 0.2291], ["Ni", "2a", 0.75, 0.25, 0], ["Ni", "2c", 0.25, 0.25, 0.6469], ["Sn", "2b", 0.75, 0.25, 0.5], ["Ge", "2c", 0.25, 0.25, 0.8844]], "relaxed_in": "r²SCAN", "starting_structure": "a calculated one from the Open Quantum Materials Database"}, "values": {"sites": {"Sn": {"isomer_shift_mm_per_s": 1.68, "quadrupole_splitting_mm_per_s": 1.27, "Vzz_1e21_V_per_m2": -15.4, "asymmetry": 0, "Vzz_axis": "along c"}}}, "ground_state": {"method": "r²SCAN", "program": "dft", "energy_above_hull_meV_per_atom": 0, "magnetic_order": "none"}, "notes_on_the_results": {"notes": ["By Löwdin's projections, Sn's valence shell holds 1.36 s and 2.92 p electrons, of which the p orbital along the axis of Vzz holds 1.12 electrons, and the two across it 0.90 each on average. These counts move charge from anions to cations, so they compare only between sites with like neighbours, and to about 0.03 electron. In our tests such counts followed large changes of a gradient, but not always those of about 10%. In a few test crystals an s electron was worth about +3.6 mm/s of shift, and a p electron −0.4."]}, "run_times": {"this_property": ["r²SCAN single point with electric field gradients (10 atoms, 2,250 k-points): 31 s on 16 vCPUs (AMD EPYC).", "r²SCAN single point with electric field gradients (10 atoms, 968 k-points): 45 s on 4 vCPUs (AMD EPYC).", "r²SCAN single point (10 atoms, 486 k-points): 30 s on 4 vCPUs (AMD EPYC).", "Together these used 13 vCPU-minutes."]}}